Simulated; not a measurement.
{"formula": "Tc", "space_group": "P6_3/mmc", "property": "relaxed structure and ground state", "method": {"name": "LDA", "program": "dft", "in_general": "The crystal is relaxed with density functional theory in a plane-wave PAW code, using LDA, the local density approximation, with spin. DFT starts from a learned potential's guess (PET-MAD or PET-OMat) where that lies near the starting structure, and from the starting structure too where the guess goes far. A few collinear magnetic orders are tried wherever a moment survives, and the relaxation keeps the starting symmetry unless such an order lowers it. All this is at 0 K, for perfectly ordered crystals, without zero-point energy, spin–orbit coupling, a Hubbard U or long-range dispersion forces."}, "notes": ["Technetium has no stable isotope, so this crystal is radioactive."], "values": {"volume_Å3_per_atom": 13.77, "density_g_per_cm3": 11.81, "formation_energy_eV_per_atom": 0.0, "band_gap_eV": 0.0, "magnetic_order": "none"}, "structure": {"cell": {"a": 2.71, "c": 4.331}, "sites": [["Tc", "2c", "1/3", "2/3", 0.25]], "relaxed_in": "LDA", "starting_structure": "a measured one from the Crystallography Open Database", "before_relaxation": {"space_group": "P6_3/mmc", "cell": {"a": 2.74, "c": 4.398}, "sites": [["Tc", "2c", "1/3", "2/3", 0.25]]}}, "measured": ["Measured at an unlisted temperature: a = 2.740 Å and c = 4.398 Å (Trzebiatowski and Rudzinski, Journal of the Less-Common Metals 6, 244, 1964; COD 1541062). The relaxed volume is 3.7% smaller."], "notes_on_the_results": {"notes": ["Relaxed Tc: space group P6_3/mmc, 2 atoms in the primitive cell, 13.77 Å³ per atom, 11.81 g/cm³", "Neighbours: Tc has 12 Tc (6 at 2.67 and 6 at 2.71 Å) [anticuboctahedron].", "Formation energy: 0.000 eV per atom, from hcp Tc (space group P6_3/mmc).", "Magnetism: no moments. No lower state came from starting with parallel spins.", "Band gap (LDA): none, so it is a metal. The density of states at the Fermi level, averaged over about 0.1 eV, is 0.89 per eV per atom."]}, "run_times": {"this_calculation": ["LDA single point, 3 runs (2 atoms): from 1 s (486 k-points, spin-polarised) to 10 s (2,560 k-points, spin-polarised, light settings) on 4 vCPUs, summing to 12 s.", "LDA relaxation, 2 runs (2 atoms): 6 s (3,888 k-points, 4 steps) and 12 s (8,640 k-points, 5 steps) on 4 vCPUs (AMD EPYC).", "LDA single point with band energies (2 atoms, 2,025 k-points, bands at 502 k-points): 2 s on 4 vCPUs (AMD EPYC).", "Together these used 2.1 vCPU-minutes."]}}